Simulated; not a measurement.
{"formula": "TaMoS4", "space_group": "Pm", "property": "effective masses", "method": {"name": "r²SCAN+rVV10 without spin–orbit coupling or phonons, as the bare bands' conductivity masses, averaged over each edge's carriers at 300 K", "program": "The DFT code and BoltzTraP2 26.3.1", "known_error": "We have no test on magnets, whose masses depend strongly on the functional."}, "notes": ["The layers lie in the ab plane.", "A carrier's mass is the harmonic mean over directions.", "The distance to the next band is the least at one k-point, among the states within 0.1 eV of the edge.", "The moments are held in their order, which a real crystal may have lost at 300 K. Another order, even of nearly the same energy, can halve or double a heavy mass.", "The remaining notes are on the crystal's structure and ground state.", "The ground state's two gaps alone don't show whether spin–orbit coupling has inverted the bands.", "r²SCAN+rVV10 can choose the wrong magnetic order, or give one to a crystal that really has none."], "caution": "Some of these results are doubtful; see the notes after them.", "structure": {"cell": {"a": 5.655, "b": 3.263, "c": 6.372, "beta": 107.36}, "sites": [["Ta", "1a", 0, 0, 0], ["Mo", "1b", 0.4906, 0.5, 0.9996], ["S", "1a", 0.5739, 0, 0.7491], ["S", "1a", 0.7422, 0, 0.25], ["S", "1b", 0.0772, 0.5, 0.7425], ["S", "1b", 0.2501, 0.5, 0.2564]], "relaxed_in": "r²SCAN+rVV10", "starting_structure": "a calculated one from the Materials Project"}, "values": {"electron_mass_mₑ": 1.0, "electron_masses_by_direction_mₑ": {"at 2° from a": 0.49, "along b": 1.1, "at 2° from the normal to the ab plane": 17}, "electron_mass_within_layers_mₑ": 0.68, "electron_density_of_states_mass_mₑ": 2.6, "effective_density_of_conduction_states_at_300_K_per_cm3": 1e+20, "distance_to_the_next_conduction_band_of_its_spin_eV": 1.72, "hole_mass_mₑ": 1.2, "hole_masses_by_direction_mₑ": {"along b": 0.78, "along a": 0.84, "normal to the ab plane": 13}, "hole_mass_within_layers_mₑ": 0.81, "hole_density_of_states_mass_mₑ": 4.5, "effective_density_of_valence_states_at_300_K_per_cm3": 2.4e+20, "distance_to_the_next_valence_band_of_its_spin_eV": 0.23}, "ground_state": {"method": "r²SCAN+rVV10", "program": "dft", "energy_above_hull_meV_per_atom": 8, "magnetic_order": "antiferromagnetic"}, "notes_on_the_results": {"notes": ["Spin–orbit coupling, which is left out, takes much of r²SCAN+rVV10's gap, so the real masses may be far from these, and even several times lighter.", "The gap of these bands, 0.14 eV, is well under HSE06's, 0.60, but HSE06 can overstate the gaps of such compounds, so either may be the nearer.", "The real crystal may be a metal, without these band edges.", "The magnetic cell is twice as large as the crystal's primitive cell. That folds the bands, so the next band can be the same one, brought from another wavevector.", "The remaining notes are on the crystal's structure and ground state.", "In r²SCAN+rVV10, a gap as narrow as this crystal's is often half the real one, or less."]}, "run_times": {"this_property": ["r²SCAN+rVV10 single point with band energies, 5 runs (12 atoms, 400 k-points, spin-polarised): from 42 s (bands at 80 k-points) to 90 s (bands at 320 k-points) on 16 vCPUs, summing to 5.1 min.", "BoltzTraP2, band interpolation and Boltzmann transport (12 atoms, 8 bands, 600 irreducible k-points): 10 s on 4 vCPUs (AMD EPYC).", "Together these used 82 vCPU-minutes."]}}